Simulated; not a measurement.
{"formula": "CuNiP2O7", "space_group": "C2", "property": "orbital make-up of the electronic states", "method": {"name": "r²SCAN+U (U = 3 eV on Cu and 2.4 eV on Ni), with Löwdin's projections of the states", "program": "our DFT code", "known_error": "In our tests on eleven compounds of Cr to Ni, VASP's U, which acts on other orbitals than our DFT code's, gave the d states 1 to 9 points more of the valence edge, in one made the lowest empty state another band's, and moved the d states' centre up by up to 0.4 eV and the anion's p down by up to 0.6 in the five where those were compared, while another choice of orbitals often changes a share by 10 to 60% of itself."}, "notes": ["Our DFT code projects the states on free atoms' orbitals, made orthogonal by Löwdin's method, and our own script averages over energy, so counts and shares are approximate.", "A shell's centre is the mean energy of the middle 80% of its filled states, over all its element's atoms, and its marks are the means around their 10% and 90% points. Its count includes its share of the bonds, so a formally empty shell has one too.", "What a shell has below the lowest energy that is counted, as in the 2s bands of N, O and F, is left out, so its count can be short.", "Energies are from the valence-band top, and states are counted down to −12 eV. A shell may have gaps between its marks, so its centre is a mean and needn't be a level. Weight in a distant band can pull a mark far out, and the centre too.", "The U lowers the filled states of the shell that it acts on and raises the empty ones, so these figures depend on its size.", "The shares of the highest filled and the lowest empty state are means over any states that are degenerate with them. Those within 0.3 eV can differ, since a flatter band nearby can outweigh that state.", "The rest of the states lies in shells that aren't named, such as most elements' outer s, or in no orbital, as between the atoms. Most metals' empty p shells aren't projected on, so their neighbours' counts and shares take in part of that weight.", "The remaining notes are on the crystal's structure and ground state.", "In our tests on ten oxides and oxychlorides of divalent Cu, the gap in r²SCAN with a U missed measured ones by 0.4 eV on average, and was from 1.0 too narrow to 0.4 too wide.", "r²SCAN+U can choose the wrong magnetic order, or give one to a crystal that really has none.", "Where Cu is beyond divalent, the gap and the moments can be false: r²SCAN with a U gave both to LaCuO₃, whose films are paramagnetic metals (Wang et al., arXiv:2504.07369, 2025)."], "caution": "The crystal's structure or ground state is in some doubt; see the notes after the results.", "values": {"filled_shells": {"Cu 3d": {"electrons_per_atom": 9.2, "centre_eV": -3.39, "lower_mark_eV": -5.6, "upper_mark_eV": -1.6}, "Ni 3d": {"electrons_per_atom": 8.2, "centre_eV": -2.15, "lower_mark_eV": -5.0, "upper_mark_eV": -0.5}, "P 3p": {"electrons_per_atom": 1.1, "centre_eV": -5.85, "lower_mark_eV": -9.8, "upper_mark_eV": -2.3}, "O 2p": {"electrons_per_atom": 5.1, "centre_eV": -3.39, "lower_mark_eV": -7.3, "upper_mark_eV": -0.7}}, "shares_within_0.3_eV_of_the_valence_band_top_percent": {"O 2p": 69, "Ni 3d": 25, "Cu 3d": 3, "P 3p": 1, "the rest": 2}, "shares_within_0.3_eV_of_the_conduction_band_bottom_percent": {"Cu 3d": 73, "O 2p": 21, "P 3p": 1, "the rest": 4}, "shares_of_the_highest_filled_state_percent": {"O 2p": 72, "Ni 3d": 24, "Cu 3d": 2, "the rest": 2}, "shares_of_the_lowest_empty_state_percent": {"Cu 3d": 75, "O 2p": 19, "P 3p": 1, "the rest": 5}}, "structure": {"cell": {"a": 6.576, "b": 8.204, "c": 4.506, "beta": 105.92}, "sites": [["Cu", "2a", 0, 0, 0], ["Ni", "2a", 0, 0.3745, 0], ["P", "4c", 0.2091, 0.6987, 0.4075], ["O", "2b", 0, 0.7406, 0.5], ["O", "4c", 0.1207, 0.1874, 0.2823], ["O", "4c", 0.1956, 0.5411, 0.2362], ["O", "4c", 0.2318, 0.8477, 0.212]], "relaxed_in": "r²SCAN+U (U = 3 eV on Cu and 2.4 eV on Ni)", "starting_structure": "a calculated one from the Open Quantum Materials Database"}, "ground_state": {"method": "r²SCAN+U", "program": "our DFT code", "energy_above_hull_meV_per_atom": 18, "magnetic_order": "antiferromagnetic"}, "notes_on_the_results": {"notes": ["The remaining notes are on the crystal's structure and ground state.", "The crystal lies 18 meV per atom above another structure of this formula, one built by analogy with a form of CuZnP₂O₇, in space group P-1.", "The electrons with a U may settle in several states, and this is the lowest that a search found in this cell."]}, "run_times": {"this_property": ["Our DFT code, r²SCAN+U single point with density of states (22 atoms, 75 k-points, 847-point k-mesh for the density of states, spin-polarised): 4.5 min on 16 vCPUs (AMD EPYC)."]}}